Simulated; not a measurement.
{"formula": "CuBS2", "space_group": "P2_1", "property": "second-order optical susceptibility", "method": {"name": "r²SCAN perturbation theory to third order, for the electrons at low frequency with the ions held", "program": "The DFT code, with our own scripts for the figures over directions", "known_error": "In our tests on CdTe, ZnGeP₂, GaAs and ZnO, whose gaps in r²SCAN are under 1.5 eV, the largest entries were 1.2, 1.2, 1.35 and 3.2 times those measured with infrared light (ZnO's by Zu et al., arXiv:2304.14532), and a smaller entry was far rougher."}, "notes": ["The response has local fields but no excitons, and keeps r²SCAN's own gap, which is about 1.3 eV on its k-mesh, though a mesh can miss the band edges.", "d is half of χ⁽²⁾, in Voigt's notation with x along a, y along b and z normal to both. Symmetry, and Kleinman's at low frequency, gives the entries that aren't listed, and all change sign in the inverted crystal.", "A powder's d is Kurtz and Perry's root mean square over orientations, which ignores phase matching. The largest d is a size, without its sign.", "Copper's filled 3d levels lie too high in r²SCAN, which often makes the gap far too narrow, so the electrons' response may be several times too large.", "The remaining notes are on the crystal's structure and ground state.", "r²SCAN puts Cu's and Ag's filled d levels too high, so such a compound's gap is typically 0.6 to 1.1 eV too narrow, and can close."], "caution": "The crystal's structure or ground state is in some doubt; see the notes after the results.", "structure": {"cell": {"a": 3.927, "b": 4.74, "c": 6.786, "beta": 91.99}, "sites": [["Cu", "2a", 0.2232, 0, 0.1465], ["B", "2a", 0.0788, 0.1446, 0.63], ["S", "2a", 0.1968, 0.3287, 0.3977], ["S", "2a", 0.2686, 0.2554, 0.8613]], "relaxed_in": "r²SCAN", "starting_structure": "a calculated one from the Alexandria database"}, "values": {"powder_d_pm_per_V": 55.5, "largest_d_with_pump_and_harmonic_polarised_alike_pm_per_V": 81.0, "light_polarised_for_that_d": "at θ = 66° from z and φ = 145° from x", "d_pm_per_V": {"d16": 67.1, "d22": -46.7, "d23": 44.8, "d14": -17.8}, "refractive_indices_for_light_polarised": {"at θ = 87° from z and φ = 0° from x": 2.771, "along b": 2.797, "along c": 3.014}, "miller_ratio_pm_per_V": 0.149}, "ground_state": {"method": "r²SCAN", "program": "dft", "energy_above_hull_meV_per_atom": 68, "magnetic_order": "none"}, "notes_on_the_results": {"notes": ["Miller's ratio is the powder's d over the cube of the mean linear susceptibility. The run bounds its own numerical error at 0.08 pm/V in an entry of d.", "The remaining notes are on the crystal's structure and ground state.", "The crystal lies 68 meV per atom above another structure of this formula, one from the Materials Project in space group I-42d."]}, "run_times": {"this_property": ["r²SCAN DFPT Raman tensors and χ⁽²⁾ with their ground state (8 atoms, 120 k-points, 315-point k-mesh for the density and further k-points of its own for the field's response): 1.7 min on 16 vCPUs (AMD EPYC)."]}}